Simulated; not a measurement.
{"formula": "Fe2GeP", "space_group": "P2_1/c", "property": "magnetocrystalline anisotropy and orbital moments", "method": {"name": "r²SCAN with spin–orbit coupling, in the projected form, by second variation, summed by tetrahedra, without the spins' canting", "program": "dft", "known_error": "On 20 ferromagnetic metals in our tests, given their measured structures and orders, it had the measured easy direction for 16 and the anisotropy constant within a factor of two for 10, but another order can reverse its sign. r²SCAN has no unique form for spins that can tilt. On 60 random magnets with small cells, in the DFT code but with smearing, older PAW data and coarser k-meshes, the spin–orbit part in its multicollinear form, which we trust less, differed from the projected form's by a median of 21%, and had the other sign for 6."}, "notes": ["In the calculated order, spins are parallel out to 2.65 Å, and opposed in all of the Fe1–Fe1 pairs at 2.69 Å and in none of the Fe1–Fe2 pairs at 2.80 Å. An element's sites are numbered as they come in the structure. The real crystal's pattern can be another.", "The anisotropy is for 0 K, and includes the dipolar energy. We haven't tested the orbital moments against measurements.", "The remaining notes are on the crystal's structure and ground state.", "r²SCAN puts the magnetic metals Cr, Fe and Co too low in energy beside many of their compounds, so one that has been made can seem unstable, most of all where that element is among its competing phases.", "r²SCAN can give a metal moments that are too large, or that the real one lacks, and can choose the wrong order."], "values": {"anisotropy_constant_MJ_per_m3": 0.25, "anisotropy_energy_meV_per_magnetic_atom": 0.039, "easy_axis": "[1 0 0.14]", "hard_axis": "[−0.09 0 1]", "direction_is_clear_of_the_k_point_error": true, "orbital_moments_μB": {"spins along [1 0 0.14]": {"Fe1": 0.008, "Fe2": 0.06}, "spins along b": {"Fe1": 0.016, "Fe2": 0.053}}}, "structure": {"cell": {"a": 6.512, "b": 5.935, "c": 5.161, "beta": 89.7}, "sites": [["Fe", "4e", 0.0949, 0.201, 0.0069], ["Fe", "4e", 0.3342, 0.7093, 0.4989], ["Ge", "4e", 0.3744, 0.099, 0.3033], ["P", "4e", 0.1113, 0.5516, 0.1907]], "relaxed_in": "r²SCAN", "starting_structure": "a guess, made by putting other elements into another crystal's structure, and relaxing or resizing it with learned potentials"}, "ground_state": {"method": "r²SCAN", "program": "dft", "energy_above_hull_meV_per_atom": 83, "magnetic_order": "antiferromagnetic"}, "notes_on_the_results": {"notes": ["Spin–orbit coupling is added to the collinear state by second variation. In r²SCAN the spin moments within atomic spheres are Fe1 ±0.59, Fe2 ±2.09 μB.", "The easiest direction is [1 0 0.14]. Spins along b cost 0.0389 meV per magnetic atom more, and along [−0.09 0 1], the hardest, 0.0876. The barrier between the first two is K = 0.250 MJ/m³, to within about 0.047 from the k-points and how they are summed.", "In meV per magnetic atom, the energy along b less that along [1 0 0.14] is made of +0.0268 from spin–orbit coupling in second variation with smearing, −0.0006 from removing the smearing and +0.0127 from the dipolar fields between the atoms (without a sample's shape). Half the change in each element's spin–orbit energy is Fe +0.0277, Ge +0.0001, P −0.0005. That splits what two elements cause together equally between them, and would add up to the first part if second order were exact.", "Orbital moments are means over a site's atoms, projected on orthogonalised (Löwdin) atomic orbitals, in second variation, and positive where parallel to the atom's spin.", "The dipolar part is summed over the spin density of the run without spin–orbit coupling. It leaves out each atom's field on itself, taking an atom to be all the points that lie nearest to it. With touching spheres as the atoms, it would be +0.0128 meV per magnetic atom, in place of +0.0127.", "In its projected form, r²SCAN sees the spin density only along the direction that is being tested, so a tilt of the spins away from that direction has no exchange field. Symmetry lets the spins cant when they lie along some of these directions. The projected form leaves out the energy of that canting, which can exceed the whole anisotropy, and reverse its sign.", "The finest k-mesh has 1,728 points. The directions' energies are summed on it by tetrahedra, which have no smearing but converge more slowly with the k-mesh. The density, the spin and orbital moments and the elements' shares have a Gaussian smearing of 0.1 eV. The PAW data and the cutoff, of 561 eV, are the defaults of the DFT code."]}, "run_times": {"this_property": ["r²SCAN single point (16 atoms, 216 k-points, spin-polarised): 85 s on 8 vCPUs (Intel Xeon).", "NumPy and SciPy, dipolar sum over the spin density: 7 s on 8 vCPUs (Intel Xeon).", "r²SCAN single point with force-theorem magnetic anisotropy, continued from the converged state (16 atoms, 216 k-points, 1,728-point k-mesh for the non-self-consistent bands, spin-polarised): 10 min on 8 vCPUs (Intel Xeon).", "Together these used 96 vCPU-minutes."]}}